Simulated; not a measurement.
{"formula": "Y3Sc3RhSi2", "space_group": "Amm2", "property": "magnetic moments under pressure", "method": {"name": "r²SCAN, from cells of slightly less and more volume with the shape and atoms relaxed, at 0 K", "program": "dft", "known_error": "In our tests of r²SCAN on three strongly magnetic metals, the net moment's fall with pressure was within 12% of the measured one in two of them, but three times too small in YFe₂, and in 29 crystals whose d ln m/d ln V was 1 or more, another meta-GGA found no magnetic order in half, and typically differed by a factor of two in the rest."}, "notes": ["The remaining notes are on the crystal's structure and ground state.", "r²SCAN can give a metal moments that are too large, or that the real one lacks, and can choose the wrong order."], "values": {"log_moment_slope_with_log_volume": 0.36, "hydrostatic_bulk_modulus_GPa": 82.1}, "structure": {"cell": {"a": 4.169, "b": 13.013, "c": 7.506}, "sites": [["Y", "2a", 0, 0, 0], ["Y", "4d", 0, 0.2068, 0.379], ["Sc", "2b", 0.5, 0, 0.3489], ["Sc", "4e", 0.5, 0.1241, 0.7036], ["Rh", "2a", 0, 0, 0.604], ["Si", "4e", 0.5, 0.1649, 0.0853]], "relaxed_in": "r²SCAN", "starting_structure": "a guess, made by putting other elements into another crystal's structure, and relaxing or resizing it with learned potentials"}, "ground_state": {"method": "r²SCAN", "program": "dft", "energy_above_hull_meV_per_atom": 11, "magnetic_order": "antiferromagnetic"}, "notes_on_the_results": {"notes": ["With 2% less and more volume (steps of 0.02 in ln V), and the shape and atoms relaxed, in the same magnetic order, the pressure changes by +1.70 and −1.58 GPa, which is a bulk modulus of 82.1 GPa. Each 1% of volume changes a by 0.34%, b by 0.33% and c by 0.33%.", "The integral of the spin density's size, which is 0.27 μB per atom, changes by −0.73% when squeezed and by +0.70% when stretched, so d ln m/d ln V is 0.36.", "The remaining notes are on the crystal's structure and ground state.", "The crystal's relaxation began in space group P-62m with 9 atoms in the primitive cell, and didn't keep that symmetry.", "Against the structure on which the magnetic orders were first compared, the lowest one's relaxation shifts atoms by up to 0.12 Å."]}, "run_times": {"this_property": ["r²SCAN relaxation in a fixed cell, 6 runs (18 atoms, 216 k-points, spin-polarised): from 2.5 min (4 steps) to 3.9 min (5 steps) on 16 vCPUs (AMD EPYC), summing to 18 min."]}}